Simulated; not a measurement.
{"series": "Ions by the loss of H from SbHX, in the gas", "what_changes": "the ligand X", "about": "These values are gathered from the members' own records, and the series may have further members that aren't given here. A pair of members is compared in the methods that have both. The methods disagree on it if two put it in opposite orders, each by more than any stated margin, and it's otherwise too close to tell if one is within that margin. Signs are counted likewise. A percentage is null where the mean size is within the margin. Agreement between methods doesn't show that they're right.", "quantities": [{"quantity": "the threshold at 0 K of dissociative attachment, with the electron on what is lost, in eV", "methods_and_checks": ["A threshold is the least energy that an electron has to bring for the parts at rest, with no barrier or resonance calculated, and a negative one means that the step gives out energy. Single points in PySCF, in a triple-zeta basis with diffuse functions (quadruple zeta for CCSD(T)), on ωB97X-D3(BJ) structures, with a shared spin–orbit shift and, unless the value is vertical, zero-point energy. A member may never have been made. Each ion has the lowest form that any start reached. Other isomers weren't searched for, and may lie lower. Thresholds of attachment aren't checked against measurements."], "members": [{"member": "e⁻ + SbH2 → SbH + H⁻ (X = H)", "ωB97M-V": 1.87, "PBE0-D3(BJ)": 1.98, "r²SCAN-D4": 1.92, "B2GP-PLYP-D3(BJ)": 2.03, "CCSD(T)": 1.85}, {"member": "e⁻ + SbHMe → SbMe + H⁻ (X = Me)", "ωB97M-V": 1.87, "PBE0-D3(BJ)": 1.97, "r²SCAN-D4": 1.91, "B2GP-PLYP-D3(BJ)": 2.03, "CCSD(T)": 1.86}, {"member": "e⁻ + SbHF → SbF + H⁻ (X = F)", "ωB97M-V": 1.8, "PBE0-D3(BJ)": 1.91, "r²SCAN-D4": 1.85, "B2GP-PLYP-D3(BJ)": 1.96, "CCSD(T)": 1.8}, {"member": "e⁻ + SbHCl → SbCl + H⁻ (X = Cl)", "ωB97M-V": 1.76, "PBE0-D3(BJ)": 1.87, "r²SCAN-D4": 1.81, "B2GP-PLYP-D3(BJ)": 1.92, "CCSD(T)": 1.76}, {"member": "e⁻ + SbHBr → SbBr + H⁻ (X = Br)", "ωB97M-V": 1.75, "PBE0-D3(BJ)": 1.85, "r²SCAN-D4": 1.79, "B2GP-PLYP-D3(BJ)": 1.9, "CCSD(T)": 1.75}], "agreement": {"margin": 0.05, "all methods": {"on_each_member's_sign": {"agree": 5, "disagree": 0}, "on_each_pair's_order": {"agree": 5, "disagree": 0, "too_close_to_tell": 5}}, "PBE0-D3(BJ) against ωB97M-V": {"on_each_member's_sign": {"agree": 5, "disagree": 0}, "on_each_pair's_order": {"agree": 6, "disagree": 0, "too_close_to_tell": 4}, "mean_difference": 0.106, "mean_absolute_difference_as_percent_of_the_mean_size": 5.9, "mean_absolute_difference_in_changes_between_members_as_percent_of_their_mean_size": 8.6}, "r²SCAN-D4 against ωB97M-V": {"on_each_member's_sign": {"agree": 5, "disagree": 0}, "on_each_pair's_order": {"agree": 6, "disagree": 0, "too_close_to_tell": 4}, "mean_difference": 0.046, "mean_absolute_difference_as_percent_of_the_mean_size": 2.5, "mean_absolute_difference_in_changes_between_members_as_percent_of_their_mean_size": 8.6}, "B2GP-PLYP-D3(BJ) against ωB97M-V": {"on_each_member's_sign": {"agree": 5, "disagree": 0}, "on_each_pair's_order": {"agree": 6, "disagree": 0, "too_close_to_tell": 4}, "mean_difference": 0.158, "mean_absolute_difference_as_percent_of_the_mean_size": 8.7, "mean_absolute_difference_in_changes_between_members_as_percent_of_their_mean_size": 5.7}, "CCSD(T) against ωB97M-V": {"on_each_member's_sign": {"agree": 5, "disagree": 0}, "on_each_pair's_order": {"agree": 5, "disagree": 0, "too_close_to_tell": 5}, "mean_difference": -0.006, "mean_absolute_difference_as_percent_of_the_mean_size": 0.3, "mean_absolute_difference_in_changes_between_members_as_percent_of_their_mean_size": 14.3}}}, {"quantity": "the threshold at 0 K of dissociative ionisation, in eV", "methods_and_checks": ["A threshold is the least energy that an electron has to bring for the parts at rest, with no barrier or resonance calculated, and a negative one means that the step gives out energy. Single points in PySCF, in a triple-zeta basis with diffuse functions (quadruple zeta for CCSD(T)), on ωB97X-D3(BJ) structures, with a shared spin–orbit shift and, unless the value is vertical, zero-point energy. A member may never have been made. Each ion has the lowest form that any start reached. Other isomers weren't searched for, and may lie lower. The check that follows covers only the members that are marked as within it. On 16 measured thresholds of dissociative ionisation (of halomethanes, three hydrides and three carbonyls), ωB97M-V is off by a mean of 0.25 eV (2.1%), which passes the limit of 3% that was set beforehand, as do its trends."], "members": [{"member": "e⁻ + SbH2 → SbH⁺ + H + 2 e⁻ (X = H)", "ωB97M-V": 11.21, "PBE0-D3(BJ)": 11.27, "r²SCAN-D4": 11.44, "B2GP-PLYP-D3(BJ)": 11.12, "CCSD(T)": 11.2}, {"member": "e⁻ + SbHMe → SbMe⁺ + H + 2 e⁻ (X = Me)", "ωB97M-V": 10.51, "PBE0-D3(BJ)": 10.53, "r²SCAN-D4": 10.67, "B2GP-PLYP-D3(BJ)": 10.44, "CCSD(T)": 10.54}, {"member": "e⁻ + SbHF → SbF⁺ + H + 2 e⁻ (X = F)", "ωB97M-V": 11.13, "PBE0-D3(BJ)": 11.16, "r²SCAN-D4": 11.27, "B2GP-PLYP-D3(BJ)": 11.04, "CCSD(T)": 11.12}, {"member": "e⁻ + SbHCl → SbCl⁺ + H + 2 e⁻ (X = Cl)", "ωB97M-V": 10.87, "PBE0-D3(BJ)": 10.87, "r²SCAN-D4": 10.96, "B2GP-PLYP-D3(BJ)": 10.77, "CCSD(T)": 10.86}, {"member": "e⁻ + SbHBr → SbBr⁺ + H + 2 e⁻ (X = Br)", "ωB97M-V": 10.73, "PBE0-D3(BJ)": 10.69, "r²SCAN-D4": 10.77, "B2GP-PLYP-D3(BJ)": 10.59, "CCSD(T)": 10.7}], "agreement": {"margin": 0.05, "all methods": {"on_each_member's_sign": {"agree": 5, "disagree": 0}, "on_each_pair's_order": {"agree": 10, "disagree": 0}}, "PBE0-D3(BJ) against ωB97M-V": {"on_each_member's_sign": {"agree": 5, "disagree": 0}, "on_each_pair's_order": {"agree": 10, "disagree": 0}, "mean_difference": 0.014, "mean_absolute_difference_as_percent_of_the_mean_size": 0.3, "mean_absolute_difference_in_changes_between_members_as_percent_of_their_mean_size": 12.8}, "r²SCAN-D4 against ωB97M-V": {"on_each_member's_sign": {"agree": 5, "disagree": 0}, "on_each_pair's_order": {"agree": 10, "disagree": 0}, "mean_difference": 0.132, "mean_absolute_difference_as_percent_of_the_mean_size": 1.2, "mean_absolute_difference_in_changes_between_members_as_percent_of_their_mean_size": 25.0}, "B2GP-PLYP-D3(BJ) against ωB97M-V": {"on_each_member's_sign": {"agree": 5, "disagree": 0}, "on_each_pair's_order": {"agree": 10, "disagree": 0}, "mean_difference": -0.098, "mean_absolute_difference_as_percent_of_the_mean_size": 0.9, "mean_absolute_difference_in_changes_between_members_as_percent_of_their_mean_size": 8.3}, "CCSD(T) against ωB97M-V": {"on_each_member's_sign": {"agree": 5, "disagree": 0}, "on_each_pair's_order": {"agree": 10, "disagree": 0}, "mean_difference": -0.006, "mean_absolute_difference_as_percent_of_the_mean_size": 0.2, "mean_absolute_difference_in_changes_between_members_as_percent_of_their_mean_size": 6.7}}}, {"quantity": "the threshold at 0 K of dissociative attachment, with the electron on what remains, in eV", "methods_and_checks": ["A threshold is the least energy that an electron has to bring for the parts at rest, with no barrier or resonance calculated, and a negative one means that the step gives out energy. Single points in PySCF, in a triple-zeta basis with diffuse functions (quadruple zeta for CCSD(T)), on ωB97X-D3(BJ) structures, with a shared spin–orbit shift and, unless the value is vertical, zero-point energy. A member may never have been made. Each ion has the lowest form that any start reached. Other isomers weren't searched for, and may lie lower. Thresholds of attachment aren't checked against measurements."], "members": [{"member": "e⁻ + SbH2 → SbH⁻ + H (X = H)", "ωB97M-V": 1.37, "PBE0-D3(BJ)": 1.32, "r²SCAN-D4": 1.37, "B2GP-PLYP-D3(BJ)": 1.36, "CCSD(T)": 1.35}, {"member": "e⁻ + SbHMe → SbMe⁻ + H (X = Me)", "ωB97M-V": 1.63, "PBE0-D3(BJ)": 1.59, "r²SCAN-D4": 1.64, "B2GP-PLYP-D3(BJ)": 1.6, "CCSD(T)": 1.58}, {"member": "e⁻ + SbHF → SbF⁻ + H (X = F)", "ωB97M-V": 1.25, "PBE0-D3(BJ)": 1.22, "r²SCAN-D4": 1.3, "B2GP-PLYP-D3(BJ)": 1.25, "CCSD(T)": 1.26}, {"member": "e⁻ + SbHCl → SbCl⁻ + H (X = Cl)", "ωB97M-V": 0.97, "PBE0-D3(BJ)": 0.96, "r²SCAN-D4": 1.03, "B2GP-PLYP-D3(BJ)": 0.96, "CCSD(T)": 0.97}, {"member": "e⁻ + SbHBr → SbBr⁻ + H (X = Br)", "ωB97M-V": 0.89, "PBE0-D3(BJ)": 0.89, "r²SCAN-D4": 0.96, "B2GP-PLYP-D3(BJ)": 0.89, "CCSD(T)": 0.88}], "agreement": {"margin": 0.05, "all methods": {"on_each_member's_sign": {"agree": 5, "disagree": 0}, "on_each_pair's_order": {"agree": 10, "disagree": 0}}, "PBE0-D3(BJ) against ωB97M-V": {"on_each_member's_sign": {"agree": 5, "disagree": 0}, "on_each_pair's_order": {"agree": 10, "disagree": 0}, "mean_difference": -0.026, "mean_absolute_difference_as_percent_of_the_mean_size": 2.1, "mean_absolute_difference_in_changes_between_members_as_percent_of_their_mean_size": 6.9}, "r²SCAN-D4 against ωB97M-V": {"on_each_member's_sign": {"agree": 5, "disagree": 0}, "on_each_pair's_order": {"agree": 10, "disagree": 0}, "mean_difference": 0.038, "mean_absolute_difference_as_percent_of_the_mean_size": 3.1, "mean_absolute_difference_in_changes_between_members_as_percent_of_their_mean_size": 10.1}, "B2GP-PLYP-D3(BJ) against ωB97M-V": {"on_each_member's_sign": {"agree": 5, "disagree": 0}, "on_each_pair's_order": {"agree": 10, "disagree": 0}, "mean_difference": -0.01, "mean_absolute_difference_as_percent_of_the_mean_size": 0.8, "mean_absolute_difference_in_changes_between_members_as_percent_of_their_mean_size": 3.7}, "CCSD(T) against ωB97M-V": {"on_each_member's_sign": {"agree": 5, "disagree": 0}, "on_each_pair's_order": {"agree": 10, "disagree": 0}, "mean_difference": -0.014, "mean_absolute_difference_as_percent_of_the_mean_size": 1.5, "mean_absolute_difference_in_changes_between_members_as_percent_of_their_mean_size": 7.4}}}]}